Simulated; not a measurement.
{"formula": "C38H30Ge2O2Pt", "space_group": "P-1", "property": "electric field gradients and quadrupole couplings", "method": {"name": "r²SCAN+rVV10", "program": "dft", "known_error": "In our tests on 74 crystals, 83 quadrupole couplings of various elements lay typically 10% from the measured ones, and within 25% four times in five, though small ones can be far off."}, "notes": ["The gradients are for atoms at rest. Vzz is the tensor's principal value of largest size. A coupling is the size of eQVzz/h, for the isotope's tabulated quadrupole moment Q (Stone, IAEA, INDC(NDS)-0833, 2021). A site's number counts its element's sites in the structure's order.", "Spin–orbit coupling is left out, which can move the gradients at and beside Pt. In our tests it moved some heavy elements' by next to nothing, and Bi's in Bi₂Se₃ by over half.", "Our tests had no ²H. Where water or a CH₃, NH₃ or NH₄ group turns, a measured coupling is an average, and can be far smaller."], "caution": "The crystal's structure or ground state is in some doubt; see the notes after the results.", "values": {"sites": {"Pt": {"Vzz_1e21_V_per_m2": null}, "Ge": {"Vzz_1e21_V_per_m2": 3.79, "asymmetry": 0.4, "isotope": "73Ge", "quadrupole_coupling_size_MHz": 18.0, "highest_NQR_line_MHz": 2.96}, "H1": {"Vzz_1e21_V_per_m2": 2.88, "asymmetry": 0.07, "isotope": "2H", "quadrupole_coupling_size_MHz": 0.199, "highest_NQR_line_MHz": 0.153}, "H2": {"Vzz_1e21_V_per_m2": 2.89, "asymmetry": 0.06, "isotope": "2H", "quadrupole_coupling_size_MHz": 0.2, "highest_NQR_line_MHz": 0.153}, "H3": {"Vzz_1e21_V_per_m2": 2.86, "asymmetry": 0.07, "isotope": "2H", "quadrupole_coupling_size_MHz": 0.198, "highest_NQR_line_MHz": 0.152}, "H4": {"Vzz_1e21_V_per_m2": 2.88, "asymmetry": 0.06, "isotope": "2H", "quadrupole_coupling_size_MHz": 0.199, "highest_NQR_line_MHz": 0.152}, "H5": {"Vzz_1e21_V_per_m2": 2.86, "asymmetry": 0.07, "isotope": "2H", "quadrupole_coupling_size_MHz": 0.198, "highest_NQR_line_MHz": 0.151}, "H6": {"Vzz_1e21_V_per_m2": 2.89, "asymmetry": 0.06, "isotope": "2H", "quadrupole_coupling_size_MHz": 0.2, "highest_NQR_line_MHz": 0.153}, "H7": {"Vzz_1e21_V_per_m2": 2.84, "asymmetry": 0.06, "isotope": "2H", "quadrupole_coupling_size_MHz": 0.196, "highest_NQR_line_MHz": 0.15}, "H8": {"Vzz_1e21_V_per_m2": 2.88, "asymmetry": 0.06, "isotope": "2H", "quadrupole_coupling_size_MHz": 0.199, "highest_NQR_line_MHz": 0.152}, "H9": {"Vzz_1e21_V_per_m2": 2.89, "asymmetry": 0.06, "isotope": "2H", "quadrupole_coupling_size_MHz": 0.199, "highest_NQR_line_MHz": 0.153}, "H10": {"Vzz_1e21_V_per_m2": 2.85, "asymmetry": 0.06, "isotope": "2H", "quadrupole_coupling_size_MHz": 0.197, "highest_NQR_line_MHz": 0.151}, "H11": {"Vzz_1e21_V_per_m2": 2.85, "asymmetry": 0.06, "isotope": "2H", "quadrupole_coupling_size_MHz": 0.197, "highest_NQR_line_MHz": 0.151}, "H12": {"Vzz_1e21_V_per_m2": 2.86, "asymmetry": 0.06, "isotope": "2H", "quadrupole_coupling_size_MHz": 0.198, "highest_NQR_line_MHz": 0.151}, "H13": {"Vzz_1e21_V_per_m2": 2.85, "asymmetry": 0.05, "isotope": "2H", "quadrupole_coupling_size_MHz": 0.197, "highest_NQR_line_MHz": 0.15}, "H14": {"Vzz_1e21_V_per_m2": 2.84, "asymmetry": 0.06, "isotope": "2H", "quadrupole_coupling_size_MHz": 0.196, "highest_NQR_line_MHz": 0.15}, "H15": {"Vzz_1e21_V_per_m2": 2.83, "asymmetry": 0.06, "isotope": "2H", "quadrupole_coupling_size_MHz": 0.196, "highest_NQR_line_MHz": 0.15}, "C1": {"Vzz_1e21_V_per_m2": 2.99, "asymmetry": 0.08}, "C2": {"Vzz_1e21_V_per_m2": 2.83, "asymmetry": 0.15}, "C3": {"Vzz_1e21_V_per_m2": 2.93, "asymmetry": 0.17}, "C4": {"Vzz_1e21_V_per_m2": 2.84, "asymmetry": 0.15}, "C5": {"Vzz_1e21_V_per_m2": 3.0, "asymmetry": 0.18}, "C6": {"Vzz_1e21_V_per_m2": 2.84, "asymmetry": 0.26}, "C7": {"Vzz_1e21_V_per_m2": 3.06, "asymmetry": 0.14}, "C8": {"Vzz_1e21_V_per_m2": -6.48, "asymmetry": 0.15}, "C9": {"Vzz_1e21_V_per_m2": 3.14, "asymmetry": 0.08}, "C10": {"Vzz_1e21_V_per_m2": 2.93, "asymmetry": 0.14}, "C11": {"Vzz_1e21_V_per_m2": 3.12, "asymmetry": 0.1}, "C12": {"Vzz_1e21_V_per_m2": 3.22, "asymmetry": 0.07}, "C13": {"Vzz_1e21_V_per_m2": 3.06, "asymmetry": 0.14}, "C14": {"Vzz_1e21_V_per_m2": 2.94, "asymmetry": 0.08}, "C15": {"Vzz_1e21_V_per_m2": 3.21, "asymmetry": 0.03}, "C16": {"Vzz_1e21_V_per_m2": 2.92, "asymmetry": 0.19}, "C17": {"Vzz_1e21_V_per_m2": 3.01, "asymmetry": 0.04}, "C18": {"Vzz_1e21_V_per_m2": 3.18, "asymmetry": 0.09}, "C19": {"Vzz_1e21_V_per_m2": 2.93, "asymmetry": 0.15}, "O": {"Vzz_1e21_V_per_m2": 3.57, "asymmetry": 0.26, "Vzz_axis": "at 89° to its shortest bond (to C)", "isotope": "17O", "quadrupole_coupling_size_MHz": 2.21, "highest_NQR_line_MHz": 0.653}}}, "structure": {"cell": {"a": 8.37, "b": 9.33, "c": 11.227, "alpha": 72.99, "beta": 78.11, "gamma": 66.16}, "sites": [["Pt", "1a", 0, 0, 0], ["Ge", "2i", 0.1756, 0.0985, 0.8065], ["H", "2i", -0.0181, 0.4205, 0.8875], ["H", "2i", 0.0343, 0.3884, 0.5877], ["H", "2i", 0.0243, 0.0684, 0.2541], ["H", "2i", 0.0657, 0.6462, 0.8815], ["H", "2i", 0.1833, 0.5418, 0.5611], ["H", "2i", 0.1517, 0.3954, 0.3079], ["H", "2i", 0.2375, 0.9991, 0.4014], ["H", "2i", 0.2276, 0.3299, 0.0988], ["H", "2i", 0.3199, 0.7322, 0.5548], ["H", "2i", 0.3518, 0.959, 0.5809], ["H", "2i", 0.3671, 0.6391, 0.798], ["H", "2i", 0.3634, 0.2502, 0.4678], ["H", "2i", 0.4206, 0.5922, 0.2872], ["H", "2i", 0.4971, 0.1809, 0.7194], ["H", "2i", 0.4913, 0.8774, 0.949], ["C", "2i", 0.0208, 0.1553, 0.6776], ["C", "2i", 0.0251, 0.6967, 0.4098], ["C", "2i", 0.058, 0.9521, 0.3209], ["C", "2i", 0.1136, 0.4157, 0.8495], ["C", "2i", 0.147, 0.6569, 0.4933], ["C", "2i", 0.1608, 0.5438, 0.8464], ["C", "2i", 0.1793, 0.913, 0.4041], ["C", "2i", 0.1804, 0.7944, 0.0352], ["C", "2i", 0.2246, 0.7647, 0.49], ["C", "2i", 0.2335, 0.2826, 0.8046], ["C", "2i", 0.2767, 0.3039, 0.2868], ["C", "2i", 0.3291, 0.5406, 0.7989], ["C", "2i", 0.3183, 0.2667, 0.17], ["C", "2i", 0.4, 0.9326, 0.7683], ["C", "2i", 0.4013, 0.2823, 0.7552], ["C", "2i", 0.3955, 0.2224, 0.3763], ["C", "2i", 0.444, 0.8955, 0.6512], ["C", "2i", 0.4487, 0.4104, 0.7519], ["C", "2i", 0.4786, 0.1493, 0.1429], ["O", "2i", 0.2877, 0.6695, 0.0565]], "relaxed_in": "r²SCAN+rVV10", "starting_structure": "a measured one from the Crystallography Open Database"}, "ground_state": {"method": "r²SCAN+rVV10", "program": "dft", "energy_above_hull_meV_per_atom": 223, "magnetic_order": "none"}, "notes_on_the_results": {"notes": ["In 10²¹ V/m², Vzz comes out as +70.1 (asymmetry 0.09) at Pt. That isn't given as a value, since it's what is left of large parts that cancel, on which our codes have disagreed.", "By Löwdin's projections, O's p orbital along the axis of Vzz holds 1.42 electrons, and the two across it 1.53 each on average. These counts move charge from anions to cations, so they compare only between sites with like neighbours, and to about 0.03 electron. In our tests an imbalance of under 0.2 electron followed the gradient poorly.", "The remaining notes are on the crystal's structure and ground state.", "Its volume ends 7% smaller than in the measured structure from which it began. The calculation leaves out thermal and zero-point expansion.", "In our tests on crystals of molecules, so narrow a gap in r²SCAN+rVV10 was typically 25 to 40% narrower than HSE06's."]}, "run_times": {"this_property": ["r²SCAN+rVV10 single point with electric field gradients (73 atoms, 60 k-points): 39 s on 16 vCPUs (Intel Xeon).", "r²SCAN+rVV10 single point (73 atoms, 60 k-points): 36 s on 16 vCPUs (AMD EPYC).", "Together these used 20 vCPU-minutes."]}}